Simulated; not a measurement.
{"formula": "NaAlP2S6", "space_group": "Fdd2", "property": "dielectric response", "method": {"name": "r²SCAN perturbation theory, at 0 K", "program": "dft", "known_error": "In our tests against measurements, in r²SCAN, electronic permittivities of main-group and closed-shell compounds were typically 4% too high (65 crystals), and static ones under 20 were 4% off (85, mostly measured at room temperature)."}, "notes": ["The indices and the reflectance, at normal incidence, hold well below the gap and above the vibrations, and the polarisability is by Clausius and Mossotti's relation. A single permittivity is a mean over directions, and the single index and the reflectance follow from the mean electronic permittivity. The principal indices are listed lowest first, and the birefringence is their spread.", "Tensors have x along a and y in the plane of a and b, and a Born tensor is that of the atom at its site's listed position, with a row for each direction of the field. An element's sites are numbered in the structure's order.", "The listed frequencies are harmonic, at Γ and transverse, with each degenerate set given once. Stability away from Γ wasn't calculated.", "The static permittivity is for a cell that keeps its shape, so it leaves out any part from a piezoelectric strain.", "The remaining notes are on the crystal's structure and ground state.", "The gap in r²SCAN is typically 20 to 30% too narrow, by our tests."], "caution": "Some of these results are doubtful; see the notes after them.", "structure": {"cell": {"a": 8.198, "b": 11.026, "c": 20.862}, "sites": [["Na", "8a", 0, 0, 0], ["Al", "8a", 0, 0, 0.3361], ["P", "16b", 0.1102, 0.4409, 0.6758], ["S", "16b", 0.0038, 0.2786, 0.8487], ["S", "16b", 0.03, 0.2392, 0.5099], ["S", "16b", 0.034, 0.267, 0.668]], "relaxed_in": "r²SCAN", "starting_structure": "a calculated one from the Materials Project"}, "values": {"static_permittivity": 6.98, "electronic_permittivity": 4.25, "ionic_permittivity": 2.73, "refractive_index": 2.06, "principal_refractive_indices": [1.913, 2.034, 2.222], "birefringence": 0.309, "reflectance_below_the_gap": 0.12, "electronic_polarisability_Å3_per_formula_unit": 29.2, "static_permittivity_tensor": [[5.33, 0, 0], [0, 6.88, 0], [0, 0, 8.73]], "electronic_permittivity_tensor": [[3.66, 0, 0], [0, 4.14, 0], [0, 0, 4.94]], "born_charges_e": [{"site": "Na", "mean": 1.15, "tensor": [[1.12, -0.37, 0], [-0.37, 1.14, 0], [0, 0, 1.18]]}, {"site": "Al", "mean": 2.85, "tensor": [[2.16, 0.94, 0], [0.75, 2.73, 0], [0, 0, 3.66]]}, {"site": "P", "mean": 2.07, "tensor": [[1.35, -0.26, -0.6], [-0.05, 2.1, 1.01], [0.17, 0.81, 2.76]]}, {"site": "S1", "mean": -1.29, "tensor": [[-0.93, -0.35, 0.55], [-0.31, -1.24, 0.29], [0.47, 0.37, -1.71]]}, {"site": "S2", "mean": -1.4, "tensor": [[-1.04, 0.07, 0.04], [-0.04, -1.01, -0.4], [0.09, -0.39, -2.15]]}, {"site": "S3", "mean": -1.38, "tensor": [[-1.02, 0.21, 0.53], [0.18, -1.79, -0.52], [0.31, -0.47, -1.32]]}], "infrared_active_frequencies_cm-1": [61, 75, 81, 98, 107, 113, 118, 129, 136, 143, 152, 158, 166, 167, 175, 180, 202, 206, 209, 217, 224, 226, 253, 253, 262, 282, 285, 291, 297, 305, 319, 344, 359, 392, 454, 461, 546, 575, 589, 593, 594, 609, 612], "permittivity_that_each_adds": [0.01, 0.0, 0.0, 0.0, 0.05, 0.16, 0.0, 0.06, 0.02, 0.01, 0.13, 0.03, 0.06, 0.03, 0.01, 0.01, 0.19, 0.1, 0.03, 0.03, 0.06, 0.12, 0.17, 0.03, 0.0, 0.35, 0.15, 0.29, 0.03, 0.0, 0.22, 0.09, 0.0, 0.01, 0.02, 0.01, 0.06, 0.07, 0.0, 0.08, 0.0, 0.02, 0.02], "other_optical_frequencies_cm-1": [114, 124, 143, 170, 174, 205, 217, 256, 287, 344, 394, 558, 599, 620], "highest_polar_longitudinal_frequency_cm-1": 617}, "ground_state": {"method": "r²SCAN", "program": "dft", "energy_above_hull_meV_per_atom": 0, "magnetic_order": "none"}, "notes_on_the_results": {"notes": ["The k-mesh may be coarse for the vibrations. It wasn't refined further, since a small error in their forces would change the static permittivity by under 4%.", "Of the 2.73 that the ions add to the mean permittivity, 0.35 comes from the vibration at 282 cm⁻¹ (kinetic energy 53% S and 39% Al), 0.29 from that at 291 cm⁻¹ (82% S) and 0.22 from that at 319 cm⁻¹ (66% S and 33% Al). The lowest vibration that adds 0.1 or more is at 113 cm⁻¹ (63% S and 29% Na), and adds 0.16. The polar vibrations' mean frequency, weighted by what each adds and taken over inverse squares, is 217 cm⁻¹. That leaves out those under 113 cm⁻¹, which together add only 0.06.", "The lowest optical vibration's kinetic energy is 77% S and 18% P, and the highest one's 63% P and 37% S."]}, "run_times": {"this_property": ["r²SCAN DFPT Γ-point phonons, permittivity and Born charges with their ground state (20 atoms, 24 k-points, further k-points of its own for the field's response): 5 s on one H100 GPU."]}}